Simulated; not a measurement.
{"formula": "RbK2AgO2", "space_group": "Pnnm", "property": "orbital make-up of the electronic states", "method": {"name": "r²SCAN, with Löwdin's projections of the states", "program": "our DFT code", "known_error": "In our tests on 61 crystals, our DFT code and VASP agreed within 0.05 eV on a centre and 1 point on a share nine times in ten, but another choice of orbitals often changes a share by 10 to 60% of itself, and typically moves a centre by 0.1 eV, or by 0.3 for an early metal's d and 0.7 for a metal's p."}, "notes": ["Our DFT code projects the states on free atoms' orbitals, made orthogonal by Löwdin's method, and our own script averages over energy, so counts and shares are approximate.", "A shell's centre is the mean energy of the middle 80% of its filled states, over all its element's atoms, and its marks are the means around their 10% and 90% points. Its count includes its share of the bonds, so a formally empty shell has one too.", "What a shell has below the lowest energy that is counted, as in the 2s bands of N, O and F, is left out, so its count can be short.", "Energies are from the valence-band top, and states are counted down to −12 eV, or −17 for Rb 4p and K 3p. A shell may have gaps between its marks, so its centre is a mean and needn't be a level. Weight in a distant band can pull a mark far out, and the centre too.", "The shares of the highest filled and the lowest empty state are means over any states that are degenerate with them. Those within 0.3 eV can differ, since a flatter band nearby can outweigh that state.", "These states are calculated without spin–orbit coupling, which would split Rb 4p.", "The remaining notes are on the crystal's structure and ground state.", "r²SCAN puts Cu's and Ag's filled d levels too high, so such a compound's gap is typically 0.8 to 1.5 eV too narrow, and can close."], "caution": "Some of these results are doubtful; see the notes after them.", "structure": {"cell": {"a": 5.861, "b": 11.004, "c": 4.338}, "sites": [["Rb", "2a", 0, 0, 0], ["K", "4g", 0.3908, 0.2408, 0], ["Ag", "2c", 0, 0.5, 0], ["O", "4g", 0.2448, 0.629, 0]], "relaxed_in": "r²SCAN", "starting_structure": "a calculated one, made by putting other elements into a structure from the Materials Project or the Crystallography Open Database and relaxing it with the learned potential PET-OMat"}, "values": {"filled_shells": {"Rb 4p": {"electrons_per_atom": 6.0, "centre_eV": -10.95, "lower_mark_eV": -11.2, "upper_mark_eV": -10.8}, "K 3p": {"electrons_per_atom": 6.0, "centre_eV": -13.27, "lower_mark_eV": -13.5, "upper_mark_eV": -13.1}, "Ag 4d": {"electrons_per_atom": 9.6, "centre_eV": -3.41, "lower_mark_eV": -4.1, "upper_mark_eV": -1.6}, "O 2p": {"electrons_per_atom": 5.3, "centre_eV": -1.11, "lower_mark_eV": -3.4, "upper_mark_eV": -0.1}}, "shares_within_0.3_eV_of_the_valence_band_top_percent": {"O 2p": 78, "Ag 4d": 17, "the rest": 5}, "shares_within_0.3_eV_of_the_conduction_band_bottom_percent": {"O 2p": 17, "Ag 4d": 12, "the rest": 71}, "shares_of_the_highest_filled_state_percent": {"O 2p": 79, "Ag 4d": 16, "the rest": 5}, "shares_of_the_lowest_empty_state_percent": {"Ag 4d": 16, "O 2p": 14, "the rest": 70}}, "ground_state": {"method": "r²SCAN", "program": "our DFT code", "energy_above_hull_meV_per_atom": 5, "magnetic_order": "none"}, "notes_on_the_results": {"notes": ["The highest energy at which Rb 4p holds most of the states is −10.68 eV, and the next band begins 6.25 eV above that. The highest energy at which K 3p holds most of the states is −12.98 eV, and the next band begins 1.75 eV above that.", "The rest of the states lies in shells that aren't named, such as most elements' outer s, or in no orbital, as between the atoms. At the conduction-band bottom it is so large that the named shells are a poor description. Most metals' empty p shells aren't projected on, so their neighbours' counts and shares take in part of that weight."]}, "run_times": {"this_property": ["Our DFT code, r²SCAN single point with density of states (12 atoms, 90 k-points, 650-point k-mesh for the density of states): 25 s on 16 vCPUs (Intel Xeon)."]}}